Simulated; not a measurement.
{"formula": "MgZr2Pd9", "space_group": "P4/mmm", "property": "orbital make-up of the electronic states", "method": {"name": "r²SCAN, with Löwdin's projections of the states", "program": "our DFT code", "known_error": "In our tests on 61 crystals, our DFT code and VASP agreed within 0.05 eV on a centre and 1 point on a share nine times in ten, but another choice of orbitals often changes a share by 10 to 60% of itself, and typically moves a centre by 0.1 eV, or by 0.3 for an early metal's d and 0.7 for a metal's p."}, "notes": ["Our DFT code projects the states on free atoms' orbitals, made orthogonal by Löwdin's method, and our own script averages over energy, so counts and shares are approximate.", "A shell's centre is the mean energy of the middle 80% of its filled states, over all its element's atoms, and its marks are the means around their 10% and 90% points. Its count includes its share of the bonds, so a formally empty shell has one too.", "Energies are from the Fermi level, and states are counted down to −12 eV, or −17 for Zr 4d. A shell may have gaps between its marks, so its centre is a mean and needn't be a level. Weight in a distant band can pull a mark far out, and the centre too.", "Densities of states are of both spins, and are converged to about 5%, except beside narrow peaks and in dips. Those at the Fermi level are averaged over about 0.1 eV, so beside a steep edge they take in its tail.", "The rest of the states lies in shells that aren't named, such as most elements' outer s, or in no orbital, as between the atoms. Most metals' empty p shells aren't projected on, so their neighbours' counts and shares take in part of that weight."], "structure": {"cell": {"a": 3.989, "c": 11.888}, "sites": [["Mg", "1a", 0, 0, 0], ["Zr", "2g", 0, 0, 0.3269], ["Pd", "1c", 0.5, 0.5, 0], ["Pd", "2e", 0, 0.5, 0.5], ["Pd", "2h", 0.5, 0.5, 0.3343], ["Pd", "4i", 0, 0.5, 0.1668]], "relaxed_in": "r²SCAN", "starting_structure": "a calculated one from the Alexandria database"}, "values": {"filled_shells": {"Zr 4d": {"electrons_per_atom": 2.8, "centre_eV": -3.09, "lower_mark_eV": -5.0, "upper_mark_eV": -0.6}, "Pd 4d": {"electrons_per_atom": 9.3, "centre_eV": -2.86, "lower_mark_eV": -4.6, "upper_mark_eV": -1.0}}, "states_at_the_fermi_level_per_eV_per_atom": 0.39, "mean_states_per_eV_per_atom_in_ranges_from_the_fermi_level": {"−1.5 to 0 eV": 0.98, "−0.3 to 0 eV": 0.63, "0 to 0.3 eV": 0.26, "0 to 1.5 eV": 0.18}, "shares_at_the_fermi_level_percent": {"Pd 4d": 49, "Zr 4d": 19, "the rest": 31}, "states_at_the_fermi_level_per_eV_per_atom_of_its_element": {"Zr 4d": 0.45, "Pd 4d": 0.26}}, "ground_state": {"method": "r²SCAN", "program": "our DFT code", "energy_above_hull_meV_per_atom": 0, "magnetic_order": "none"}, "notes_on_the_results": {"notes": ["Within 1.5 eV of the Fermi level the density of states, per eV and atom and averaged over about 0.1 eV, is highest (1.51) at the lower end of that range. Within 1.5 eV of the Fermi level it is lowest (0.052) at +0.90 eV."]}, "run_times": {"this_property": ["Our DFT code, r²SCAN single point with density of states (12 atoms, 243 k-points, 1,734-point k-mesh for the density of states): 22 s on 16 vCPUs (AMD EPYC)."]}}